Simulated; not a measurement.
{"formula": "AgInSe2", "space_group": "I-42d", "property": "core-level shift in X-ray photoemission", "of": {"line": "Ag 3d", "reference": "silver, in space group 225"}, "method": {"name": "r²SCAN without spin–orbit coupling, with a core electron taken out of one atom in a supercell of 64 atoms, and the valence electrons relaxed (ΔSCF). Our own script subtracts the reference crystal's result", "program": "VASP 6.6.1, with our DFT code and pydefect 0.10.1 for a charged supercell's images", "known_error": "In our tests on 31 lines of mostly covalent crystals with a gap and no oxygen or halogen, it missed the measured shifts by 0.3 eV on average, usually too high, and by about 0.9 in diamond, AlN and ZnS, while in ionic oxides most shifts were about 1 eV too high."}, "notes": ["The hole leaves the supercell charged. The screening part includes a correction of +0.20 eV for its periodic images, with the electrons' permittivity of 8.4 to 8.6 that our DFT code gives in r²SCAN.", "Counted from the valence band's top, as the known error's measurements of such crystals are too, a shift tells as much of that top as of the atom's charge. Counted from the Fermi level, as most spectra are, the line would lie higher by up to that top's real distance from the conduction band. The top is r²SCAN's, whose error differs between kinds of state, so a small shift between two crystals with unlike tops may be the functional's.", "A positive shift is a higher binding energy than the reference's. The initial-state part is from the level's depth in the ground state, and the screening part is positive where the hole is screened less well than in the reference. Satellites, vibrations and surfaces are left out.", "The level's depth is from the crystal's own cell, and the screening part from two runs of the supercell with the same settings, with the hole and without. There the hole's atom is a species of its own, and the others may have softer PAW files.", "The reference was calculated at its measured structure.", "The remaining notes are on the crystal's structure and ground state.", "r²SCAN+rVV10 puts Cu's and Ag's filled d levels too high, so such a compound's gap is typically 0.6 to 1.1 eV too narrow, and can close."], "values": {"binding_energy_from_the_valence_band_top_eV": 367.43, "binding_energy_shift_eV": -0.87, "initial_state_part_eV": -1.71, "screening_part_eV": 0.84, "counted_from": "the valence band's top", "reference_counted_from": "the Fermi level"}, "structure": {"cell": {"a": 6.117, "c": 11.803}, "sites": [["Ag", "4a", 0, 0, 0], ["In", "4b", 0, 0, 0.5], ["Se", "8d", 0.2555, 0.25, 0.125]], "relaxed_in": "r²SCAN+rVV10", "starting_structure": "a measured one from the Crystallography Open Database"}, "ground_state": {"method": "r²SCAN+rVV10", "program": "our DFT code", "energy_above_hull_meV_per_atom": 0, "magnetic_order": "none"}, "run_times": {"this_property": ["Our DFT code, r²SCAN DFPT permittivity and Born charges with their ground state (8 atoms, 147 k-points, 147-point k-mesh for the density and further k-points of its own for the field's response): 39 s on 16 vCPUs (AMD EPYC).", "pydefect, image-charge correction: 3 s on 4 vCPUs (AMD EPYC).", "Its runs, timed or not, include those on its reference."]}}